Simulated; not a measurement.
{"material": "amorphous Hf₅₃Al₃₉Ti₈ oxide", "family": "amorphous high-κ oxides", "design": {"base": "Hf", "second": "Al", "second_percent": 39, "third": "Ti", "third_percent": 8, "fourth": null, "fourth_percent": 0, "nitrogen": 0}, "nominal_atomic_percent": {"Al": 13.9, "Hf": 18.89, "O": 64.35, "Ti": 2.85}, "method": "The learned potential PET-MAD-S 1.6 cooled 6 melts of about 100 atoms (starting temperature 4200 to 4500 K) at 92 to 98 K/ps, with its pressure corrected to DFT's, to 45% of their starting temperature, and then to 300 K in a few ps. r²SCAN+rVV10 then relaxed each glass's atoms and volume at 0 K. Springs kept the hot anions from pairing. So fast a quench leaves more disorder than a real glass has, and the composition may really crystallise or unmix. VASP then calculated the cells in r²SCAN+rVV10 at one k-point, without spin. A cell counts as relaxed if no force is over 0.15 eV/Å. A learned potential proposes how the ions follow a strain or a field, and directions in which it slides are pinned. That can leave one cell's modulus a fifth too high. The moduli are Voigt's averages, an upper bound. Neighbours are counted within 1.32 times the cation's usual distance to its three nearest anions, and their means are over the cations. The mean bond length averages each kind of bond's median. The formation energy is from the elements' crystals and molecules, whose runs had their own cutoff and k-meshes, with no correction. The electrons' responses are plain r²SCAN's. The spectrum is of independent electrons on a finer mesh, with the empty bands raised by HSE06's shift. Tauc's line is fitted where α is 30,000 to 200,000 per cm, and no gap is given where it ends well below the cells' lowest transitions. The index is at 633 nm, from ε∞ in a finite field, with that spectrum's dispersion.", "check_against_measurements": {"summary": "Against measurements on dense films and bulk glasses of oxides and oxynitrides, this method's mean error, and its root-mean-square error in a change, were: density 1% low and 5% (45 cases); Young's modulus 18% low and 21% (29 cases); index 1% high and 3% (34 cases); dielectric constant κ 3% low and 37% (76 cases); Tauc gap 13% low and 23% (31 cases, and 1 with no value). Over amorphous materials of all sorts, they were 1% high and 2% for 50 bond lengths, and 1% high and 13% for 53 coordination numbers. No formation energy or thermal conductivity was compared.", "properties": {"density": {"bar": "met", "least_change_taken_as_resolved": "12%"}, "Young's modulus": {"bar": "missed, with an error in a change of 21% (23% among films), against a bar of 11% and 64% for predicting no change", "least_change_taken_as_resolved": "26%"}, "refractive index": {"bar": "missed, with an error in a change of 4.1% among films, against a bar of 3.5% and 19% for predicting no change", "least_change_taken_as_resolved": "7%"}, "dielectric constant κ": {"bar": "missed, with an error in a change of 37% (45% among films), against a bar of 15% and 90% for predicting no change", "least_change_taken_as_resolved": "57%"}, "Tauc gap": {"bar": "missed, with an error in a change of 23%, against a bar of 9% and 39% for predicting no change", "least_change_taken_as_resolved": "26%"}, "mean bond length": {"bar": "missed, with an error in a change of 2.7% among films, against a bar of 2% and 22% for predicting no change", "least_change_taken_as_resolved": "4%"}, "mean coordination number": {"bar": "missed, with an error in a change of 13% (15% among films), against a bar of 10% and 69% for predicting no change", "least_change_taken_as_resolved": "17%"}}}, "density_g_per_cm3": {"mean": 7.095, "standard_error": 0.058, "cells": 6}, "youngs_modulus_gpa": {"mean": 156.416, "standard_error": 4.578, "cells": 6}, "refractive_index": {"mean": 1.991, "standard_error": 0.011, "cells": 4}, "static_dielectric_constant": {"mean": 16.313, "standard_error": 0.248, "cells": 4}, "tauc_gap_ev": {"mean": 4.113, "standard_error": 0.096, "cells": 4}, "mean_coordination": {"mean": 5.767, "standard_error": 0.042, "cells": 6}, "mean_bond_length_angstrom": {"mean": 2.004, "standard_error": 0.002, "cells": 6}, "formation_energy_ev_per_atom": {"mean": -3.498, "standard_error": 0.003, "cells": 6}, "reuss_lower_bound_on_youngs_modulus_gpa": 145.266, "neighbours": {"Al": {"O": {"number": 4.845, "median_distance_angstrom": 1.829}}, "Hf": {"O": {"number": 6.456, "median_distance_angstrom": 2.109}}, "O": {"Al": {"number": 1.049, "median_distance_angstrom": 1.829}, "Hf": {"number": 1.897, "median_distance_angstrom": 2.109}, "Ti": {"number": 0.25, "median_distance_angstrom": 1.947}}, "Ti": {"O": {"number": 5.706, "median_distance_angstrom": 1.947}}}, "spectrum": {"note": "Near and below the gap it includes the defect states that so fast a quench leaves.", "photon_energy_ev": [3.1, 3.6, 4.1, 4.6, 5.1, 5.6, 6.1, 6.6, 7.1], "epsilon_2": [0.0, 0.0, 0.001, 0.044, 0.288, 0.696, 0.959, 1.322, 2.011]}, "notes_on_the_results": {"remarks": ["HSE06's highest filled and lowest empty levels at Γ, which may be a defect's, lie 3.70, 4.66, 4.42, 4.18 eV apart in the cells. It puts the six levels on each side of the gap 1.27 eV further apart, on average, than r²SCAN does.", "Tauc's line is fitted to the cells' mean r²SCAN spectrum of independent electrons, raised by that much, where α is 30,000 to 200,000 cm⁻¹. α first reaches 10,000 cm⁻¹ at 4.75 eV and 100,000 cm⁻¹ at 5.80 eV.", "The cells' own indices are 1.995, 2.018, 1.987, 1.965, and those cells' mean density is 7.071 g/cm³."]}, "run_times": ["melt and quench on the learned potential PET-MAD-S 1.6 (with VASP's single points, to correct its pressure), 6 runs (98 to 101 atoms): 8,665 to 11,299 s each on 4 vCPUs (AMD EPYC).", "r²SCAN+rVV10 relaxation in VASP, 6 runs (98 to 101 atoms): 280 to 5,453 s each on 16 vCPUs (AMD EPYC, Intel Xeon).", "r²SCAN response to a field in VASP, 4 runs (101 atoms): 979 to 1,576 s each on 16 vCPUs (AMD EPYC, Intel Xeon).", "r²SCAN+rVV10 force constants in VASP, 4 runs (101 atoms): 690 to 1,912 s each on 16 vCPUs (AMD EPYC, Intel Xeon).", "r²SCAN+rVV10 elastic constants in VASP, 6 runs (98 to 101 atoms): 1,091 to 1,540 s each on 16 vCPUs (AMD EPYC, Intel Xeon).", "HSE06 levels in VASP, 4 runs (101 atoms): 137 to 178 s each on 16 vCPUs (AMD EPYC, Intel Xeon).", "r²SCAN optical spectrum in VASP, 4 runs (101 atoms): 493 to 918 s each on 16 vCPUs (AMD EPYC)."]}